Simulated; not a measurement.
{"formula": "BeGeN2", "space_group": "I-42d", "property": "point defect", "of": {"defect": "Mn on Ge's site"}, "method": {"name": "HSE06 supercell at one k-point, with the atoms held where r²SCAN left them after a search in PBEsol, and corrected for its size", "program": "VASP 6.6.1, with our DFT code for the band gap and the permittivities, and pydefect 0.10.1 for the correction", "known_error": "Twelve levels of V to Ni in five semiconductors, none an oxide or halide, lay 0.2 eV too near the valence band on average and up to 0.75."}, "notes": ["Charges from +3 to −3 were calculated, in a supercell of 96 atoms whose images lie 9.8 Å apart. There, at one mean-value k-point, away from Γ, VASP relaxed 35 defect structures with PBEsol, and then, with r²SCAN, the best at each charge that the defect held. A relaxation stops, often at its first step in the second functional, once it is predicted to gain under 4 meV more in the first or 8 meV in the second, and that gain is counted. One that runs out of steps may have up to 50 meV left. The size correction (after Kumagai and Oba) uses a static permittivity of 8.9 to 9.5 by axis.", "VASP then ran HSE06 on five of the defect's structures and on the perfect cell, with the atoms held. Those are the states that were stable in r²SCAN or might become so, with any other spin that lay lowest in PBEsol but that neither of the two could hold, and the hybrid hasn't tested any other charge. The valence-band top is the perfect cell's highest level, moved by r²SCAN's step from its k-point to the true top, and the gap of 4.5 eV is HSE06's by our DFT code.", "Where Mn has a partly filled d or f shell, its levels are less sure, since its structures and spins come from semilocal functionals, and a hybrid too can misplace such a shell.", "Only the nearest neighbours are listed, so longer bonds may be left out.", "The remaining notes are on the crystal's structure and ground state.", "The gap in r²SCAN is typically 20 to 30% too narrow, by our tests."], "caution": "Some of these results are doubtful; see the notes after them.", "values": {"host_band_gap_eV": 4.46, "stable_charges": [1, 0, -1, -2], "transition_levels": [{"charges": "+1/0", "above_valence_band_eV": 1.51, "below_conduction_band_eV": 2.95}, {"charges": "0/-1", "above_valence_band_eV": 2.02, "below_conduction_band_eV": 2.44}, {"charges": "-1/-2", "above_valence_band_eV": 2.89, "below_conduction_band_eV": 1.57}]}, "structure": {"cell": {"a": 4.177, "c": 8.429}, "sites": [["Be", "4a", 0, 0, 0], ["Ge", "4b", 0, 0, 0.5], ["N", "8d", 0.2321, 0.25, 0.125]], "relaxed_in": "r²SCAN", "starting_structure": "a calculated one from the Alexandria database"}, "ground_state": {"method": "r²SCAN", "program": "our DFT code", "energy_above_hull_meV_per_atom": 0, "magnetic_order": "none"}, "notes_on_the_results": {"notes": ["As the Fermi level rises through the gap, the defect's charge goes from +1 to 0, then −1, then −2. (+1/0) lies 1.51 eV above the valence-band top and 2.95 eV below the conduction-band bottom. (0/−1) lies 2.02 eV above the valence-band top and 2.44 eV below the conduction-band bottom. (−1/−2) lies 2.89 eV above the valence-band top and 1.57 eV below the conduction-band bottom.", "Counting from the valence-band top, the study from r²SCAN's energies, in the same gap, has (+1/0) at 2.02 eV; (0/−1) at 2.47 eV; (−1/−2) at 3.26 eV.", "At a charge of +1, with two unpaired electrons and 84% of the atoms' spin on one Mn, it has 4 N at 1.80 Å, where Ge had 4 N at 1.86 Å. At a charge of 0, with three unpaired electrons and 90% of the atoms' spin on one Mn, it has 4 N at 1.87 Å, where Ge had 4 N at 1.86 Å. At a charge of −1, with four unpaired electrons and 97% of the atoms' spin on one Mn, it has 4 N at 1.94 Å, where Ge had 4 N at 1.86 Å. At a charge of −2, with five unpaired electrons and 95% of the atoms' spin on one Mn, it has 4 N at 2.02 Å, where Ge had 4 N at 1.86 Å.", "HSE06 often makes so wide a gap too narrow, by a few tenths of an eV or, in the widest, by over 2 eV, so levels may lie further from one edge or both than is given, and one just inside the true gap may be missed.", "Another form of this crystal is 3 meV per atom lower, so this one may be unstable to a distortion that this supercell can't hold."]}, "run_times": {"this_property": ["Our DFT code, r²SCAN single point (8 atoms, 128 k-points): 6 s on 4 vCPUs (AMD EPYC).", "Our DFT code, HSE06 single point with band energies (8 atoms, 75 k-points, bands at 1 k-point): 10 s on 16 vCPUs (AMD EPYC).", "Our DFT code, r²SCAN single point with band energies (8 atoms, 245 k-points, bands at 4 k-points): 4 s on 4 vCPUs (AMD EPYC).", "Our DFT code, r²SCAN DFPT Γ-point phonons, permittivity and Born charges with their ground state (8 atoms, 128 k-points, further k-points of its own for the field's response): 21 s on 4 vCPUs (AMD EPYC).", "pydefect, finite-size charge corrections, 41 runs: 2 to 3 s each on 4 vCPUs (AMD EPYC), summing to 93 s.", "Its runs, timed or not, include those on the perfect crystal, and the semilocal search for the defect's structures."]}}